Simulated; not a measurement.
{"formula": "CuAs2F8", "space_group": "C2/m", "property": "magnetic ground state among collinear orders", "method": {"name": "r²SCAN+rVV10", "program": "dft", "known_error": "On insulators without a U in our tests, it told rightly whether a magnet has a net moment or is an antiferromagnet in 124 of 135, missed measured ordered moments by 0.4 μB on average, and gave an order to 9 of 22 that really have none. Its competing phases and elements may have used any of our builds. Put on one zero, their energies agreed within 0.13 meV per atom in nine of ten, but about one magnetic run in fifty ended in another state."}, "notes": ["The moments are spins alone, and a site's is that within a sphere whose radius is about 0.4 of its atom's shortest bond.", "A label such as F1 counts that element's sites, in the structure's order.", "Without a U, the gap in r²SCAN+rVV10 of a compound with moments on an open d shell can be several times too narrow."], "caution": "Some of these results are doubtful; see the notes after them.", "values": {"magnetic_order": "antiferromagnetic", "kind_of_order_is_decided_in_this_method": true, "net_moment_μB_per_formula_unit": 0.0, "site_moments_μB": {"Cu": [0.72, -0.72], "F1": [0.05, -0.05]}, "list_of_orders": [{"order": "the ground state's order (spins opposed in all of the Cu–Cu pairs at 4.75 Å and all at 6.03 Å)", "energy_meV_per_magnetic_atom": -1.4}, {"order": "spins opposed in all of the Cu–Cu pairs at 4.75 Å and half at 6.03 Å", "energy_meV_per_magnetic_atom": -1.3}, {"order": "spins opposed in all of the Cu–Cu pairs at 4.75 Å and none at 6.03 Å", "energy_meV_per_magnetic_atom": -1.1}, {"order": "spins opposed in none of the Cu–Cu pairs at 4.75 Å and all at 6.03 Å", "energy_meV_per_magnetic_atom": -0.1}, {"order": "parallel spins", "energy_meV_per_magnetic_atom": 0}]}, "structure": {"cell": {"a": 9.407, "b": 7.562, "c": 4.753, "beta": 101.52}, "sites": [["Cu", "2a", 0, 0, 0], ["As", "4i", 0.2858, 0, 0.4839], ["F", "4i", 0.1149, 0, 0.7393], ["F", "4i", 0.393, 0, 0.218], ["F", "8j", 0.1668, 0.1618, 0.2824]], "relaxed_in": "r²SCAN+rVV10", "starting_structure": "a calculated one from the Alexandria database"}, "ground_state": {"method": "r²SCAN+rVV10", "program": "dft", "energy_above_hull_meV_per_atom": 120}, "notes_on_the_results": {"notes": ["By their coarse meshes of k-points, the list's energies can be several meV off.", "In a separate calculation of its elastic constants at 0 K, a strain lowered the structure's energy, so it came out mechanically unstable. These values are for it undistorted.", "Spins are opposed in all of the Cu–Cu pairs at 4.75 Å and in all at 6.03 Å.", "This is the lowest state found from seven collinear starts. The list's distances and energies, per Cu, are from rougher runs with fewer k-points, on the structure relaxed from parallel spins. With the full k-points, and relaxed only where that promised a gain, this state lies 1.5 meV per Cu below parallel spins. Relaxing this order promised next to no gain, so its structure is the one to which the parallel start relaxed. The list leaves out further states, from −0.1 up."]}}